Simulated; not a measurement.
{"formula": "La2YScS4", "space_group": "P2/m", "property": "orbital make-up of the electronic states", "method": {"name": "r²SCAN, with Löwdin's projections of the states", "program": "our DFT code", "known_error": "In our tests on 61 crystals, our DFT code and VASP agreed within 0.05 eV on a centre and 1 point on a share nine times in ten, but another choice of orbitals often changes a share by 10 to 60% of itself, and typically moves a centre by 0.1 eV, or by 0.3 for an early metal's d and 0.7 for a metal's p."}, "notes": ["Our DFT code projects the states on free atoms' orbitals, made orthogonal by Löwdin's method, and our own script averages over energy, so counts and shares are approximate.", "A shell's centre is the mean energy of the middle 80% of its filled states, over all its element's atoms, and its marks are the means around their 10% and 90% points. Its count includes its share of the bonds, so a formally empty shell has one too.", "Energies are from the Fermi level, and states are counted down to −12 eV, or −17 for La 5d, Y 4d, Sc 3d and S 3p. A shell may have gaps between its marks, so its centre is a mean and needn't be a level. Weight in a distant band can pull a mark far out, and the centre too.", "Densities of states are of both spins, and are converged to about 5%, except beside narrow peaks and in dips. Those at the Fermi level are averaged over about 0.1 eV, so beside a steep edge they take in its tail.", "The rest of the states lies in shells that aren't named, such as most elements' outer s, or in no orbital, as between the atoms. Most metals' empty p shells aren't projected on, so their neighbours' counts and shares take in part of that weight.", "The d shells of La, Y and Sc are wide enough to take in part of the neighbours' states, so their weight in the filled states and at the Fermi level can be too high.", "The f shell of La is empty in the free atom, so its count is mixed in from other states, and its weight in the filled states and at the Fermi level depends much on the projection."], "values": {"filled_shells": {"La 5d": {"electrons_per_atom": 2.2, "centre_eV": null, "lower_mark_eV": null, "upper_mark_eV": -0.3}, "La 4f": {"electrons_per_atom": 0.2, "centre_eV": -2.44, "lower_mark_eV": -5.4, "upper_mark_eV": -0.1}, "Y 4d": {"electrons_per_atom": 2.1, "centre_eV": null, "lower_mark_eV": null, "upper_mark_eV": -0.4}, "Sc 3d": {"electrons_per_atom": 1.8, "centre_eV": -3.38, "lower_mark_eV": null, "upper_mark_eV": -0.2}, "S 3p": {"electrons_per_atom": 4.6, "centre_eV": -5.03, "lower_mark_eV": -6.2, "upper_mark_eV": -4.2}}, "states_at_the_fermi_level_per_eV_per_atom": 0.46, "mean_states_per_eV_per_atom_in_ranges_from_the_fermi_level": {"−1.5 to 0 eV": 0.3, "−0.3 to 0 eV": 0.47, "0 to 0.3 eV": 0.56, "0 to 1.5 eV": 0.89}, "shares_at_the_fermi_level_percent": {"La 5d": 40, "Sc 3d": 22, "Y 4d": 14, "La 4f": 11, "S 3p": 7, "the rest": 7}, "states_at_the_fermi_level_per_eV_per_atom_of_its_element": {"La 5d": 0.73, "La 4f": 0.2, "Y 4d": 0.5, "Sc 3d": 0.81, "S 3p": 0.065}}, "structure": {"cell": {"a": 6.804, "b": 3.929, "c": 7.052, "beta": 108.67}, "sites": [["La", "1a", 0, 0, 0], ["La", "1e", 0.5, 0.5, 0], ["Y", "1f", 0, 0.5, 0.5], ["Sc", "1g", 0.5, 0, 0.5], ["S", "2m", 0.2491, 0, 0.7228], ["S", "2n", 0.2686, 0.5, 0.2819]], "relaxed_in": "r²SCAN", "starting_structure": "a calculated one from the Alexandria database"}, "ground_state": {"method": "r²SCAN", "program": "our DFT code", "energy_above_hull_meV_per_atom": 31, "magnetic_order": "none"}, "notes_on_the_results": {"notes": ["Part of La 5d lies far down, among the s bands, which pull its lower mark down to −10.2 eV, and can pull its centre too, which comes out at −3.38 eV, so neither is given as a value.", "Part of Y 4d lies far down, among the s bands, which pull its lower mark down to −11.6 eV, and can pull its centre too, which comes out at −4.38 eV, so neither is given as a value.", "Part of Sc 3d lies far down, among the s bands, which pull its lower mark down to −8.6 eV, so that isn't given as a value.", "Within 1.5 eV of the Fermi level the density of states, per eV and atom and averaged over about 0.1 eV, is highest (2.06) at the upper end of that range. Within 1.5 eV of the Fermi level it is lowest (0.14) at the lower end of that range."]}, "run_times": {"this_property": ["Our DFT code, r²SCAN single point with density of states (8 atoms, 324 k-points, 1,700-point k-mesh for the density of states): 26 s on 16 vCPUs (AMD EPYC)."]}}